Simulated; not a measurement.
{"formula": "Mg2Au6Sn", "space_group": "C2/m", "property": "Bader charges", "method": {"name": "r²SCAN, with Bader's analysis of the density", "program": "our DFT code", "known_error": "In our tests on over 100 crystals, our DFT code's and VASP's mean charges of an element differed by 0.01 e in the median, and by about 0.3 e at most, in perchlorates, where our DFT code's match a calculation with all the electrons."}, "notes": ["Sites are numbered by element in the order of the structure's list, and are given only where an element's atoms differ by 0.05 e or more.", "A Bader charge is not an oxidation state: in a salt it's usually smaller, and in an alloy it also counts how the atoms share the space.", "Our own script averages the atoms' charges, and gives any maximum of the density on a bond between two like atoms of a non-metal or metalloid to those atoms.", "Electrons between the atoms, as in an electride, count as an atom's unless the density has a maximum there.", "The values leave out spin–orbit coupling."], "structure": {"cell": {"a": 9.04, "b": 4.268, "c": 8.721, "beta": 104.54}, "sites": [["Mg", "4i", 0.3144, 0, 0.7568], ["Au", "4i", 0.011, 0, 0.3337], ["Au", "4i", 0.3356, 0, 0.44], ["Au", "4i", 0.3392, 0, 0.1091], ["Sn", "2a", 0, 0, 0]], "relaxed_in": "r²SCAN", "starting_structure": "a calculated one from the Alexandria database"}, "values": {"mean_charges_e": {"Mg": 1.65, "Au": -0.63, "Sn": 0.45}, "charges_of_unlike_sites_e": {"Au1": -0.58, "Au2": -0.48, "Au3": -0.82}, "mean_basin_volumes_Å3": {"Mg": 5.7, "Au": 22.0, "Sn": 19.7}}, "ground_state": {"method": "r²SCAN", "program": "our DFT code", "energy_above_hull_meV_per_atom": 62, "magnetic_order": "none"}, "run_times": {"this_property": ["Our DFT code, r²SCAN single point with Bader charges (9 atoms, 576 k-points): 16 s on 16 vCPUs (Intel Xeon)."]}}